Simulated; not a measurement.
{"formula": "ScFeCoB2", "space_group": "I-4m2", "property": "electric field gradients and quadrupole couplings", "method": {"name": "r²SCAN", "program": "dft", "known_error": "In our tests on 74 crystals, none a known magnet or with a U, 83 quadrupole couplings lay typically 10% from the measured ones, but small ones can be far off, and in four salts with nearly degenerate d orbitals Fe's Mössbauer splittings were mostly 1.6 to 3 times too large."}, "notes": ["The gradients are for atoms at rest. Vzz is the tensor's principal value of largest size. A coupling is the size of eQVzz/h, for the isotope's tabulated quadrupole moment Q (Stone, IAEA, INDC(NDS)-0833, 2021).", "The gradients are those of the magnetic state, whose order, uneven filling of the orbitals or slight distortion can give a site a gradient or an asymmetry that the structure's symmetry forbids. Where it makes a site's atoms differ, the largest is given. An NQR line leaves out the hyperfine field of that order, which would split it.", "The remaining notes are on the crystal's structure and ground state.", "r²SCAN puts the magnetic metals Cr, Fe and Co too low in energy beside many of their compounds, so one that has been made can seem unstable, most of all where that element is among its competing phases.", "r²SCAN can give a metal moments that are too large, or that the real one lacks, and can choose the wrong order."], "caution": "Some of these results are doubtful; see the notes after them.", "values": {"sites": {"Sc": {"Vzz_1e21_V_per_m2": -2.46, "asymmetry": 0.0, "isotope": "45Sc", "quadrupole_coupling_size_MHz": 13.1, "highest_NQR_line_MHz": 2.81}, "Fe": {"Vzz_1e21_V_per_m2": -0.99, "asymmetry": 0.0}, "Co": {"Vzz_1e21_V_per_m2": 2.13, "asymmetry": 0.0, "isotope": "59Co", "quadrupole_coupling_size_MHz": 21.6, "highest_NQR_line_MHz": 4.63}, "B": {"Vzz_1e21_V_per_m2": 0.19, "asymmetry": 0.94, "Vzz_axis": "at right angles to c", "isotope": "11B", "quadrupole_coupling_size_MHz": 0.191, "highest_NQR_line_MHz": 0.109}}}, "structure": {"cell": {"a": 3.392, "c": 8.93}, "sites": [["Sc", "2a", 0, 0, 0], ["Fe", "2c", 0, 0.5, 0.25], ["Co", "2d", 0, 0.5, 0.75], ["B", "4e", 0, 0, 0.3956]], "relaxed_in": "r²SCAN", "starting_structure": "a calculated one from the Open Quantum Materials Database"}, "ground_state": {"method": "r²SCAN", "program": "dft", "energy_above_hull_meV_per_atom": 138, "magnetic_order": "ferromagnetic"}, "notes_on_the_results": {"notes": ["By Löwdin's projections, B's p orbital along the axis of Vzz holds 0.95 electrons, and the two across it 0.96 each on average. These counts move charge from anions to cations, so they compare only between sites with like neighbours, and to about 0.03 electron. In our tests an imbalance of under 0.2 electron followed the gradient poorly.", "At Sc, Fe and Co, a coarser mesh of k-points may change the gradient by up to a quarter, or by 0.04 × 10²¹ V/m² where it is small.", "Where the asymmetry is near 1, Vzz's sign and axis say little."]}, "run_times": {"this_property": ["r²SCAN single point with electric field gradients (5 atoms, 7,776 k-points, spin-polarised): 51 s on 16 vCPUs (AMD EPYC).", "r²SCAN single point with electric field gradients (5 atoms, 4,000 k-points, spin-polarised): 2.3 min on 4 vCPUs (Intel Xeon).", "r²SCAN single point (5 atoms, 1,728 k-points, spin-polarised): 56 s on 4 vCPUs (AMD EPYC).", "Together these used 26 vCPU-minutes."]}}